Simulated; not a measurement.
{"formula": "AgCd2GaS4", "space_group": "I-42m", "property": "self-trapping of a carrier as a small polaron", "of": {"carrier": "electron"}, "method": {"name": "r²SCAN supercell at one k-point, searched from several distortions in PBEsol, with the carrier's self-interaction avoided by taking its energy from an orbital of the distorted, neutral cell and its forces from a run with a twentieth of it", "program": "VASP 6.6.1, with our DFT code for the permittivities", "known_error": "In 34 cases in oxides and halides, of which only three were free holes, it agreed with measurement on whether a carrier traps itself."}, "notes": ["A starting distortion around a single atom was calculated for Ga and Cd, and for no other element.", "The remaining notes are on the crystal's structure and ground state.", "r²SCAN puts Cu's and Ag's filled d levels too high, so such a compound's gap is typically 0.6 to 1.1 eV too narrow, and can close."], "caution": "Some of these results are doubtful; see the notes after them.", "structure": {"cell": {"a": 5.829, "c": 11.036}, "sites": [["Ag", "2a", 0, 0, 0], ["Cd", "4d", 0, 0.5, 0.25], ["Ga", "2b", 0, 0, 0.5], ["S", "8i", 0.2292, 0.2292, 0.3834]], "relaxed_in": "r²SCAN", "starting_structure": "a calculated one from the Alexandria database"}, "values": {"trapping_energy_eV": 0.0}, "ground_state": {"method": "r²SCAN", "program": "our DFT code", "energy_above_hull_meV_per_atom": 1, "magnetic_order": "none"}, "notes_on_the_results": {"notes": ["The supercell has 48 atoms, and its images lie 10.7 Å apart. In that cell, at one mean-value k-point, away from Γ, VASP relaxed two starting distortions with PBEsol, in which none bound the electron, and then the likeliest of them with r²SCAN. In r²SCAN, at that k-point, the undistorted cell's lowest empty orbital is 53% on S, 25% on Cd, 13% on Ga and 10% on Ag, counting only what lies within spheres about the atoms, which would miss much of it if it is s-like.", "No self-trapped electron was found. From the likeliest starting structure it spread too far to count as localised in both functionals, even when the forces that it exerts on the atoms were artificially increased. So the trapping energy is given as 0. A large polaron, wider than the cell, isn't ruled out.", "Another form of this crystal is 2 meV per atom lower, so this one may be unstable to a distortion that this supercell can't hold."]}, "run_times": {"this_property": ["Our DFT code, r²SCAN single point (8 atoms, 75 k-points): 6 s on 4 vCPUs (AMD EPYC).", "Our DFT code, r²SCAN DFPT Γ-point phonons, permittivity and Born charges with their ground state (8 atoms, 147 k-points, further k-points of its own for the field's response): 43 s on 16 vCPUs (AMD EPYC).", "pydefect, finite-size charge corrections: 3 s on 4 vCPUs (AMD EPYC)."]}}